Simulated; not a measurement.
{"formula": "AuGaTe3", "space_group": "P-1", "property": "Bader charges", "method": {"name": "r²SCAN+rVV10, with Bader's analysis of the density", "program": "our DFT code", "known_error": "In our tests on over 100 crystals, our DFT code's and VASP's mean charges of an element differed by 0.01 e in the median, and by about 0.3 e at most, in perchlorates, where our DFT code's match a calculation with all the electrons."}, "notes": ["Sites are numbered by element in the order of the structure's list, and are given only where an element's atoms differ by 0.05 e or more.", "A Bader charge is not an oxidation state: in a salt it's usually smaller, and in an alloy it also counts how the atoms share the space.", "Our own script averages the atoms' charges, and gives any maximum of the density on a bond between two like atoms of a non-metal or metalloid to those atoms.", "Electrons between the atoms, as in an electride, count as an atom's unless the density has a maximum there.", "The values leave out spin–orbit coupling."], "caution": "The crystal's structure or ground state is in some doubt; see the notes after the results.", "values": {"mean_charges_e": {"Au": -0.22, "Ga": 0.66, "Te": -0.15}, "charges_of_unlike_sites_e": {"Te1": -0.3, "Te2": 0.09, "Te3": -0.22}, "mean_basin_volumes_Å3": {"Au": 25.0, "Ga": 17.7, "Te": 35.8}}, "structure": {"cell": {"a": 6.793, "b": 7.079, "c": 7.012, "alpha": 67.33, "beta": 85.79, "gamma": 74.77}, "sites": [["Au", "2i", 0.0202, 0.1955, 0.1492], ["Ga", "2i", 0.1764, 0.2917, 0.5802], ["Te", "2i", 0.1971, 0.6692, 0.5599], ["Te", "2i", 0.2578, 0.9694, 0.9386], ["Te", "2i", 0.3368, 0.3168, 0.2265]], "relaxed_in": "r²SCAN+rVV10", "starting_structure": "a calculated one from the Alexandria database"}, "ground_state": {"method": "r²SCAN+rVV10", "program": "our DFT code", "energy_above_hull_meV_per_atom": 81, "magnetic_order": "none"}, "notes_on_the_results": {"notes": ["The remaining notes are on the crystal's structure and ground state.", "The ground state's bands, in r²SCAN+rVV10, touch or overlap only slightly, and that functional can close a real gap."]}, "run_times": {"this_property": ["Our DFT code, r²SCAN+rVV10 single point with Bader charges (10 atoms, 144 k-points): 17 s on 16 vCPUs (AMD EPYC)."]}}